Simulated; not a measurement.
{"formula": "SrPt3Sb2", "space_group": "C2/m", "property": "Mössbauer parameters", "of": {"nucleus": "121Sb"}, "method": {"name": "r²SCAN", "program": "dft", "known_error": "In our tests its isomer shifts missed 16 measured ones by 0.5 mm/s on average, and its quadrupole couplings missed 83 measured ones of various elements, three of them Sb's, by 10% in the median."}, "notes": ["The parameters are for atoms at rest. Velocities are for the γ ray of 37.13 keV. The coupling is eQVzz, for the ground level's tabulated quadrupole moment Q of −543 mb (Stone, IAEA, INDC(NDS)-0833, 2021). A site's number counts its element's sites in the structure's order.", "The isomer shift is against InSb, from the density at the nucleus by a straight line that is fitted to the measured shifts of 16 sites. In our tests that line put InSb itself at +0.47 mm/s, and not at zero. How well it ranks similar crystals hasn't been tested.", "Spin–orbit coupling is left out, which can move the gradients at and beside Pt and Sb. In our tests it moved some heavy elements' by next to nothing, and Bi's in Bi₂Se₃ by over half.", "Where the asymmetry is near 1, the signs and Vzz's axis say little."], "values": {"sites": {"Sb1": {"isomer_shift_mm_per_s": 1.08, "quadrupole_coupling_mm_per_s": 4.47, "Vzz_1e21_V_per_m2": -10.2, "asymmetry": 0.09, "Vzz_axis": "at 32° to its shortest bond (to Pt)"}, "Sb2": {"isomer_shift_mm_per_s": 1.28, "quadrupole_coupling_mm_per_s": -3.35, "Vzz_1e21_V_per_m2": 7.65, "asymmetry": 0.85, "Vzz_axis": "at 45° to its shortest bond (to Pt)"}, "Sb3": {"isomer_shift_mm_per_s": 1.35, "quadrupole_coupling_mm_per_s": -2.01, "Vzz_1e21_V_per_m2": 4.58, "asymmetry": 0.08, "Vzz_axis": "towards a neighbouring Pt"}}, "mean_isomer_shift_mm_per_s": 1.24}, "structure": {"cell": {"a": 17.193, "b": 4.332, "c": 10.857, "beta": 105.78}, "sites": [["Sr", "2a", 0, 0, 0], ["Sr", "4i", 0.1529, 0, 0.7], ["Pt", "2d", 0, 0.5, 0.5], ["Pt", "4i", 0.0483, 0, 0.3706], ["Pt", "4i", 0.2114, 0, 0.3522], ["Pt", "4i", 0.3491, 0, 0.0563], ["Pt", "4i", 0.366, 0, 0.8093], ["Sb", "4i", 0.2046, 0, 0.1001], ["Sb", "4i", 0.3439, 0, 0.5457], ["Sb", "4i", 0.4859, 0, 0.236]], "relaxed_in": "r²SCAN", "starting_structure": "a calculated one from the Alexandria database"}, "ground_state": {"method": "r²SCAN", "program": "dft", "energy_above_hull_meV_per_atom": 27, "magnetic_order": "none"}, "notes_on_the_results": {"notes": ["By Löwdin's projections, Sb1's valence shell holds 1.57 s and 3.35 p electrons, of which the p orbital along the axis of Vzz holds 1.19 electrons, and the two across it 1.08 each on average; Sb2's valence shell holds 1.58 s and 3.36 p electrons, of which the p orbital along the axis of Vzz holds 1.06 electrons, and the two across it 1.15 each on average; Sb3's valence shell holds 1.52 s and 3.45 p electrons, of which the p orbital along the axis of Vzz holds 1.08 electrons, and the two across it 1.18 each on average. These counts move charge from anions to cations, so they compare only between sites with like neighbours, and to about 0.03 electron. In our tests an imbalance of under 0.2 electron followed the gradient poorly. In a few test crystals an s electron was worth about −19 mm/s of shift, and a p electron +1."]}, "run_times": {"this_property": ["r²SCAN single point with electric field gradients, 2 runs (18 atoms): 33 s (240 k-points) and 81 s (480 k-points) on 16 vCPUs (Intel Xeon).", "r²SCAN single point (18 atoms, 240 k-points): 47 s on 16 vCPUs (Intel Xeon).", "Together these used 43 vCPU-minutes."]}}